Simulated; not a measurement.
{"formula": "BiCrGeO6", "space_group": "P4_2nm", "property": "magnetic ordering temperature, exchange couplings and magnons", "method": {"name": "r²SCAN+U (U = 1 eV on Cr) fit to collinear orders' energies, with a classical Monte Carlo", "program": "The DFT code and UppASD 6.0.2", "known_error": "On oxides and fluorides with a U it was mostly too low, and came within a quarter of the measured ordering temperature for 7 of 9 in our first test but only 1 of 11 in a second, where it gave 0.1 to 2 times the measured one, and it was far too high for a ferromagnetic iodide."}, "notes": ["These values belong to the calculated collinear order, which may well not be the real one, and another order would have others.", "The couplings are from the energies of collinear orders, with the relaxed crystal held. 14 runs were made, in cells of up to 36 atoms. The k-meshes have 50 to 100 points.", "The model leaves out anisotropy, which can hold a collinear order against a small gain.", "The Curie–Weiss temperature is much rougher than an ordering temperature, and can have the wrong sign where couplings compete.", "A coupling's neighbours are the number of such pairs that an atom of its first site has, on average.", "With the same couplings, quantum spins S would have mean-field and Curie–Weiss temperatures (S + 1)/S times as large as these classical ones.", "With a U the couplings and magnons may still be too strong. Classical spins order too low, which can hide that in the temperature.", "The values leave out spin–orbit coupling.", "The remaining notes are on the crystal's structure and ground state.", "In our tests on oxides, the gap in r²SCAN with a U missed measured ones by 0.5 eV on average, and was about as often too wide as too narrow.", "r²SCAN+U can choose the wrong magnetic order, or give one to a crystal that really has none."], "caution": "Some of these results are doubtful; see the notes after them.", "values": {"neel_temperature_K": null, "mean_field_temperature_K": null, "curie_weiss_temperature_K": -40, "model_keeps_the_order": false, "magnon_bandwidth_meV": null, "mean_spins_with_what_they_induce_μB": {"Cr": 3.0}, "chief_couplings": [{"pair": "Cr–Cr", "distance_Å": 4.62, "neighbours": 4, "spins": "parallel", "J_meV": -0.27}, {"pair": "Cr–Cr", "distance_Å": 5.65, "neighbours": 4, "spins": "opposed", "J_meV": -1.41}, {"pair": "Cr–Cr", "distance_Å": 5.65, "neighbours": 4, "spins": "opposed", "J_meV": -0.28}, {"pair": "Cr–Cr", "distance_Å": 6.54, "neighbours": 2, "spins": "parallel", "J_meV": -1.21}]}, "structure": {"cell": {"a": 4.622, "c": 9.208}, "sites": [["Bi", "2a", 0, 0, 0], ["Cr", "2a", 0, 0, 0.3327], ["Ge", "2a", 0, 0, 0.6667], ["O", "4c", 0.1795, 0.1795, 0.5056], ["O", "4c", 0.1956, 0.1956, 0.8194], ["O", "4c", 0.206, 0.206, 0.1741]], "relaxed_in": "r²SCAN+U (U = 1 eV on Cr)", "starting_structure": "a calculated one from the Alexandria database"}, "ground_state": {"method": "r²SCAN+U", "program": "dft", "energy_above_hull_meV_per_atom": 97, "magnetic_order": "antiferromagnetic"}, "notes_on_the_results": {"notes": ["They are fitted to E = −Σ J e·e over pairs of unit vectors, so a positive J favours parallel spins. There are 5 couplings, out to 9.2 Å, which take in those of longer bonds. Of the couplings, 1 is too small to tell from none, and taken as none. The fit has no separate term for 3 bonds within that reach, the shortest at 6.54 Å, so their couplings are either missing or taken in by others. The fit misses the energies by 0.06 meV per spin, where those energies span 6.8 meV per spin.", "All of one atom's couplings add up to: Cr +3.27 meV. In such a sum each counts as positive where it favours this order. In the model, parallel spins lie 6.8 meV per spin above this order, with the structure held.", "Cooled in UppASD, the model ends in a spiral or canted state, 0.54 meV per spin below this order. That gain is 24.9% of the cooled state's energy. In that state the Cr–Cr pairs at 5.65 Å that are opposed in this order have a mean cosine of −0.59, and the Cr–Cr pairs at 6.54 Å that are parallel in this order have a mean cosine of −0.31.", "In a classical Monte Carlo (UppASD) the cooled state orders at 5.5 K, against 17 K in mean field. Since that state isn't the collinear order that was calculated, neither of its temperatures is given as a value."]}, "run_times": {"this_property": ["r²SCAN+U single point, 2 runs (18 atoms, 100 k-points, spin-polarised): 28 to 38 s each on 4 vCPUs (AMD EPYC).", "r²SCAN+U single point, 12 runs (36 atoms, spin-polarised): from 16 s (64 k-points) to 32 s (50 k-points) on 16 vCPUs (AMD EPYC), summing to 4.5 min.", "UppASD, classical Heisenberg Monte Carlo temperature scan with the model's ground state (2 spins and 14 couplings per cell, supercells of some thousands of spins): 27 s on 16 vCPUs (Intel Xeon).", "Together these used 83 vCPU-minutes."]}}